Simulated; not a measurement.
{"formula": "Ta4WMn5", "space_group": "P4/mmm", "property": "Bader charges", "method": {"name": "r²SCAN, with Bader's analysis of the density", "program": "our DFT code", "known_error": "In our tests on over 100 crystals, our DFT code's and VASP's mean charges of an element differed by 0.01 e in the median, and by about 0.3 e at most, in perchlorates, where our DFT code's match a calculation with all the electrons."}, "notes": ["Sites are numbered by element in the order of the structure's list, and are given only where an element's atoms differ by 0.05 e or more.", "A Bader charge is not an oxidation state: in a salt it's usually smaller, and in an alloy it also counts how the atoms share the space.", "Our own script averages the atoms' charges, and gives any maximum of the density on a bond between two like atoms of a non-metal or metalloid to those atoms.", "Electrons between the atoms, as in an electride, count as an atom's unless the density has a maximum there.", "The values leave out spin–orbit coupling."], "structure": {"cell": {"a": 3.031, "c": 15.167}, "sites": [["Ta", "2g", 0, 0, 0.1992], ["Ta", "2g", 0, 0, 0.3997], ["W", "1a", 0, 0, 0], ["Mn", "1d", 0.5, 0.5, 0.5], ["Mn", "2h", 0.5, 0.5, 0.0961], ["Mn", "2h", 0.5, 0.5, 0.2978]], "relaxed_in": "r²SCAN", "starting_structure": "a calculated one from the Alexandria database"}, "values": {"mean_charges_e": {"Ta": 0.76, "W": 0.04, "Mn": -0.62}, "charges_of_unlike_sites_e": {"Mn1": -0.75, "Mn2": -0.43, "Mn3": -0.74}, "mean_basin_volumes_Å3": {"Ta": 14.3, "W": 16.0, "Mn": 13.2}}, "ground_state": {"method": "r²SCAN", "program": "our DFT code", "energy_above_hull_meV_per_atom": 62, "magnetic_order": "none"}, "run_times": {"this_property": ["Our DFT code, r²SCAN single point with Bader charges (10 atoms, 676 k-points): 95 s on 4 vCPUs (Intel Xeon)."]}}